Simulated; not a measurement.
{"material": "amorphous Si₂₃Te₇₇", "family": "selector and phase-change alloys", "design": {"base": "Te", "second": "Si", "second_percent": 23, "third": null, "third_percent": 0, "fourth": null, "fourth_percent": 0}, "nominal_atomic_percent": {"Si": 23.0, "Te": 77.0}, "method": "One cell of this glass, which learned potentials quenched from the melt and DFT then relaxed. One cell's values scatter about the glass's. The melts were cooled under a load, which was chosen to bring six trial glasses near their measured densities. So fast a quench leaves more disorder than a real glass has, and the composition may really crystallise or unmix. VASP then calculated the cells in r²SCAN+rVV10 at one k-point, without spin. A cell counts as relaxed if no force is over 0.15 eV/Å. A learned potential proposes how the ions follow a strain or a field, and directions in which it slides are pinned. That can leave one cell's modulus a fifth too high. The moduli are Voigt's averages, an upper bound. Neighbours are counted within 0.4 Å of the sum of their covalent radii but not across four-membered rings, and their means are over the atoms. The mean bond length averages each kind of bond's median. The formation energy is from the elements' crystals and molecules, whose runs had their own cutoff and k-meshes, with no correction. The electrons' responses are plain r²SCAN's. The spectrum is of independent electrons on a finer mesh, with the empty bands raised by HSE06's shift. Tauc's line is fitted where α is 100,000 to 400,000 per cm. The index is at 1550 nm, from that spectrum alone. The index leaves out the defects' absorption, below the Tauc gap or under 0.25 eV in r²SCAN. A nearly gapless cell's index can be a fifth from the others'.", "check_against_measurements": {"summary": "Against measurements on chalcogenide films and glasses, this method's mean error, and its root-mean-square error in a change, were: density 3% low and 4% (32 cases, and 1 with no value); Young's modulus 14% low and 20% (32 cases); index 7% high and 11% (18 cases); dielectric constant κ 4% high and 24% (8 cases, and 2 with no value); Tauc gap 22% low and 29% (27 cases). Over amorphous materials of all sorts, they were 1% high and 2% for 50 bond lengths, and 1% high and 13% for 53 coordination numbers. Between like materials the Tauc gap did no better than predicting no change. There were too few cases to judge dielectric constant κ. No formation energy or thermal conductivity was compared.", "properties": {"density": {"bar": "met", "least_change_taken_as_resolved": "10%"}, "Young's modulus": {"bar": "missed, with an error in a change of 20%, against a bar of 13% and 44% for predicting no change", "least_change_taken_as_resolved": "22%"}, "refractive index": {"bar": "missed, with an error in a change of 11%, against a bar of 3.5% and 22% for predicting no change", "least_change_taken_as_resolved": "13%"}, "mean bond length": {"bar": "missed, with an error in a change of 2.7% among films, against a bar of 2% and 22% for predicting no change", "least_change_taken_as_resolved": "4%"}, "mean coordination number": {"bar": "missed, with an error in a change of 13% (15% among films), against a bar of 10% and 69% for predicting no change", "least_change_taken_as_resolved": "17%"}}, "failed": {"Tauc gap, between like materials": "an error in a change of 29%, against a bar of 9% and 24% for predicting no change"}}, "atoms_in_the_cell": {"Si": 23, "Te": 77}, "density_g_per_cm3": 4.657, "youngs_modulus_gpa": 14.458, "mean_coordination": 2.5, "mean_bond_length_angstrom": 2.597, "formation_energy_ev_per_atom": 0.052, "static_dielectric_constant": 12.035, "refractive_index": 3.169, "tauc_gap_ev": 1.044, "bulk_modulus_gpa": 10.97, "shear_modulus_gpa": 5.646, "electronic_dielectric_constant": 9.244, "hse06_gap_between_levels_at_gamma_ev": 1.074, "failures": [], "structure_from_the_learned_potential": {"cubic_cell_side_angstrom": 15.33, "positions_angstrom": {"Si": [[0.3, 10.584, 4.229], [14.823, 13.09, 15.088], [11.433, 2.946, 9.681], [4.619, 0.643, 2.882], [7.203, 10.549, 6.098], [6.099, 0.826, 5.797], [1.619, 6.224, 14.051], [12.483, 14.244, 7.106], [12.17, 14.92, 10.866], [3.037, 10.719, 6.053], [4.754, 8.193, 13.748], [6.278, 11.423, 12.672], [10.77, 6.434, 9.427], [6.53, 1.924, 2.459], [13.245, 0.862, 4.75], [5.895, 13.897, 5.356], [5.953, 14.59, 12.422], [8.857, 7.412, 6.441], [12.737, 0.841, 14.361], [12.649, 11.271, 10.733], [3.888, 2.173, 11.124], [8.142, 4.912, 0.991], [7.024, 8.395, 14.353]], "Te": [[8.556, 5.292, 9.903], [1.751, 12.529, 4.847], [13.52, 6.337, 5.285], [1.111, 5.209, 8.15], [7.505, 1.164, 11.865], [9.416, 11.307, 0.834], [14.936, 2.926, 2.547], [12.962, 3.283, 13.865], [2.461, 12.162, 10.104], [7.841, 5.99, 14.028], [6.491, 13.203, 14.487], [10.957, 14.838, 13.048], [4.637, 12.893, 7.334], [10.839, 8.249, 7.689], [3.752, 1.475, 5.097], [3.956, 10.457, 12.959], [8.947, 5.083, 5.462], [13.433, 1.722, 10.634], [13.86, 12.124, 7.322], [1.935, 7.298, 11.776], [12.106, 2.848, 3.74], [14.1, 13.359, 10.527], [13.955, 7.551, 11.234], [14.149, 7.359, 2.838], [8.103, 1.477, 4.378], [4.341, 5.526, 5.292], [7.134, 10.053, 8.54], [3.413, 6.677, 7.594], [6.587, 1.095, 8.266], [10.49, 14.445, 8.903], [13.511, 5.048, 0.944], [5.254, 13.532, 2.946], [0.07, 0.295, 3.592], [7.214, 9.691, 1.191], [5.952, 4.389, 2.154], [8.067, 9.65, 12.439], [2.348, 14.169, 8.247], [13.994, 0.912, 7.196], [6.786, 7.37, 7.919], [10.372, 11.608, 9.889], [14.535, 6.96, 14.519], [10.662, 7.611, 0.018], [13.997, 9.593, 9.391], [5.116, 9.879, 4.857], [11.546, 9.62, 1.631], [5.819, 3.338, 12.28], [6.523, 12.897, 10.653], [8.807, 9.207, 4.696], [9.71, 6.335, 2.339], [6.506, 4.381, 6.596], [3.042, 0.969, 0.975], [15.099, 0.021, 14.022], [10.213, 1.855, 7.808], [0.264, 4.513, 5.619], [8.133, 12.886, 5.86], [13.219, 10.733, 4.984], [11.425, 14.411, 4.861], [2.4, 3.496, 1.897], [4.618, 6.59, 11.772], [15.002, 11.032, 13.611], [10.098, 3.716, 11.653], [1.568, 8.667, 5.273], [12.318, 10.765, 13.16], [1.712, 3.383, 11.225], [9.487, 2.859, 0.406], [1.979, 3.716, 14.029], [7.37, 1.121, 0.252], [11.257, 7.472, 11.679], [11.954, 0.247, 1.359], [3.283, 7.339, 0.297], [2.043, 10.069, 8.283], [12.543, 4.889, 8.553], [4.092, 2.348, 8.607], [12.689, 12.913, 1.145], [0.417, 10.197, 1.741], [3.521, 15.286, 12.307], [1.575, 12.666, 1.087]]}}, "structure_relaxed_by_dft": {"cubic_cell_side_angstrom": 15.514, "positions_angstrom": {"Si": [[0.19, 10.602, 4.334], [14.668, 13.244, 15.327], [11.754, 3.12, 9.891], [4.87, 0.512, 2.775], [7.19, 10.533, 6.2], [6.201, 0.64, 5.806], [1.649, 6.221, 14.107], [12.851, 14.57, 7.316], [12.317, 15.213, 10.988], [3.016, 10.801, 6.193], [4.744, 8.303, 13.835], [6.157, 11.682, 12.948], [11.013, 6.573, 9.733], [6.806, 1.819, 2.433], [13.83, 0.99, 4.973], [5.974, 13.89, 5.386], [5.782, 14.881, 12.405], [8.979, 7.415, 6.678], [12.992, 1.009, 14.395], [12.565, 11.577, 10.798], [3.95, 2.354, 11.036], [8.274, 5.125, 1.017], [6.972, 8.498, 14.554]], "Te": [[8.81, 5.333, 10.095], [1.759, 12.504, 4.792], [13.919, 5.385, 5.241], [1.506, 4.826, 7.861], [7.398, 1.199, 11.82], [8.925, 11.533, 0.968], [15.506, 2.71, 2.209], [13.357, 3.409, 13.77], [2.421, 12.338, 10.133], [7.945, 6.16, 14.229], [6.081, 13.642, 14.616], [11.071, 15.345, 13.166], [4.617, 12.885, 7.335], [10.965, 8.324, 7.909], [3.921, 1.37, 4.973], [3.884, 10.609, 13.274], [9.104, 5.116, 5.607], [13.72, 1.755, 10.748], [14.066, 12.339, 7.511], [1.829, 7.367, 11.84], [12.543, 3.082, 4.167], [14.182, 13.558, 10.716], [13.96, 8.077, 11.909], [13.737, 7.113, 3.194], [8.248, 1.385, 4.473], [4.722, 5.581, 5.335], [7.166, 10.082, 8.66], [3.527, 6.726, 7.518], [6.581, 0.844, 8.301], [10.695, 14.901, 8.936], [13.64, 4.885, 0.772], [5.392, 13.555, 2.952], [0.261, 0.239, 3.584], [7.001, 9.634, 1.328], [6.137, 4.298, 2.169], [8.034, 9.986, 12.819], [2.357, 14.289, 8.214], [14.48, 1.024, 7.412], [6.894, 7.364, 8.152], [10.42, 11.975, 9.668], [14.832, 6.956, 14.922], [11.075, 7.972, 0.291], [13.929, 9.717, 9.695], [5.062, 9.816, 5.02], [11.278, 10.24, 1.771], [5.832, 3.415, 12.37], [6.526, 13.045, 10.856], [8.842, 9.164, 4.868], [9.991, 6.432, 2.374], [6.721, 4.306, 6.779], [3.395, 0.761, 0.753], [15.257, 15.423, 14.183], [10.636, 2.159, 7.908], [0.932, 4.1, 5.245], [8.191, 12.86, 5.936], [13.343, 10.968, 5.194], [11.909, 14.838, 5.001], [2.667, 3.282, 1.66], [4.55, 6.83, 11.775], [14.58, 11.146, 13.933], [10.226, 3.645, 11.813], [1.426, 8.684, 5.404], [11.941, 11.25, 13.203], [1.756, 3.562, 11.139], [9.789, 3.128, 0.735], [2.031, 3.71, 13.936], [7.937, 1.119, 0.302], [11.275, 7.503, 12.052], [12.314, 0.7, 1.282], [3.318, 7.33, 0.174], [1.808, 10.224, 8.344], [13.005, 5.156, 9.109], [4.285, 2.442, 8.528], [12.471, 13.447, 1.102], [0.076, 10.154, 1.837], [3.4, 0.115, 12.08], [1.207, 12.588, 1.118]]}}, "run_times": ["melt and quench on a learned NEP in LAMMPS, and an anneal on PET-MAD-S 1.6, 6 runs (100 atoms): 969 to 1,276 s each on 4 vCPUs (AMD EPYC).", "r²SCAN+rVV10 relaxation in VASP, 6 runs (100 atoms): 548 to 1,956 s each on 16 vCPUs (AMD EPYC, Intel Xeon).", "r²SCAN response to a field in VASP, 3 runs (100 atoms): 1,210 to 14,522 s each on 16 vCPUs (AMD EPYC, Intel Xeon).", "r²SCAN+rVV10 force constants in VASP, 3 runs (100 atoms): 489 to 636 s each on 16 vCPUs (AMD EPYC, Intel Xeon).", "r²SCAN+rVV10 elastic constants in VASP, 6 runs (100 atoms): 700 to 1,552 s each on 16 vCPUs (AMD EPYC, Intel Xeon).", "HSE06 levels in VASP, 4 runs (100 atoms): 135 to 230 s each on 16 vCPUs (AMD EPYC, Intel Xeon).", "r²SCAN optical spectrum in VASP, 4 runs (100 atoms): 522 to 887 s each on 16 vCPUs (AMD EPYC).", "r²SCAN response to a field in VASP, with no result: 117 s on 16 vCPUs (AMD EPYC)."]}